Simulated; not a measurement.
{"material": "amorphous SiO₂/largely crystalline HfO₂ with an oxide layer of 50% Ge and 50% Zr", "family": "dipole layers between amorphous silica and largely crystalline hafnia", "design": {"dopant": "Ge", "codopant": "Zr", "share": 50}, "added_cations_1e14_per_cm2": {"Ge": 3.63, "Zr": 3.63}, "method": "Learned potentials made this structure. NEP89 quenched the two films, and PET-MAD relaxed them, and then, with every mass set to 25 u, melted the middle of the stack at 5000 K, held it at 3200 K for 4.5 ps, cooled it to 1400 K in 9 ps and then to 100 K, and relaxed it. r²SCAN at 500 eV (PAW, Γ point, dipole correction) then relaxed it for up to 12 steps, towards 0.12 eV/Å. Atoms tagged 0 stayed where the potentials put them, and those tagged 2 moved as one body. The undoped stacks' and crystalline oxides' values were calculated beforehand in the DFT code, with the same PAW files. A threshold shift is the vacuum step of a blank, which is the same stack with a layer of HfO₂, less this stack's.", "check_against_measurements": "This method missed its check: for six elements, differences between mean shifts were 0.32 V off, where 0.25 was allowed and predicting no change gives 0.44. That supports a large change's direction, and not its size. The other quantities are unchecked. No measured shift was compared for Ge. No measured shift was compared for Zr.", "limits": "There is no silicon channel, gate metal or fixed charge, and the layer was put at the interface by hand. The potentials have no explicit long-range electrostatics. PET-MAD's energies favour large dipoles more than r²SCAN's do, so it probably exaggerates differences between layers. The slab's free faces can set its gap. The melt's height is fixed by an assumed volume for each oxide, which the added thickness mostly repeats.", "note": "This is one small glass. Its step scatters from glass to glass by 0.6 to 1.2 V, depending on the layer, so only the mean of many is a prediction. A state's shares are as the DFT code divides it among the atoms, and another division would give other shares.", "zero_of_the_shifts": "The blank only adds HfO₂ to HfO₂, which should shift nothing, yet its vacuum step lies 0.26 ± 0.05 V from that of the stack with no layer, for an unknown cause. So the zero of these shifts is unsure by about that much, and those from the blank were mostly more negative than the measured ones. This layer's mean shift is negative from the blank and positive from the stack with no layer, so the calculation doesn't show which way it moves a threshold.", "threshold_shift_of_all_cells_V": {"mean": -0.046, "standard_error": 0.062, "cells": 127, "mean_from_the_stack_with_no_layer": 0.218}, "r2SCAN": {"vacuum_step_hafnia_less_silica_eV": -0.875, "slab_gap_eV": 4.002, "highest_filled_state_shares": {"O": 0.95, "Si": 0.0, "Hf": 0.05, "Ge": 0.0, "Zr": 0.0}, "lowest_empty_state_shares": {"O": 0.53, "Si": 0.06, "Hf": 0.07, "Ge": 0.2, "Zr": 0.14}, "threshold_shift_V": -0.744, "largest_force_left_eV_per_angstrom": 0.093, "dopants": {"Ge": {"effective_coordination_number": 4.23, "oxygen_bond_angstrom": 1.781, "share_of_its_oxygens_on_Si": 0.5, "share_of_its_oxygens_on_Hf": 0.38}, "Zr": {"effective_coordination_number": 4.64, "oxygen_bond_angstrom": 2.059, "share_of_its_oxygens_on_Si": 0.26, "share_of_its_oxygens_on_Hf": 0.68}}, "Si_O_Si_bridges": 40, "oxygens_on_one_Si": 16, "O_O_bonds": 0}, "structure_from_the_learned_potentials": {"cell_angstrom": [10.5, 10.5, 29.0], "elements": "O O O O O O Si Si O Si Si O Si Si O O O Si O O O O O Si O Si O O O O O O Si O O Si Si Si O Si O O O O Si O O O Si O O Si Si Si O Si O O O Si O Si O O O Si O O O Si O O O Hf O Hf O O Hf O O O O O Hf Hf O O O O O O Hf O Hf O O O O Hf O O O O O O Hf Hf Hf Hf O O Hf O O O Hf Hf O O O Hf O O O Hf Hf Hf O Hf O O O Hf Hf O O Hf O O O O O Hf O Ge O Zr O O O O O O O Ge Zr Zr O O O Zr O Ge Ge O O O", "tags": "010010110101110000001111100001100101110110010101000011100010001111111111211221122212122212112112111122211112121122222122212122222121121112112111111111111111111111111111", "positions_angstrom": [[6.141, 8.973, 7.345], [9.582, 6.683, 14.163], [9.391, 1.949, 9.105], [10.166, 5.298, 6.299], [1.054, 7.568, 9.781], [6.963, 2.756, 8.458], [8.318, 3.201, 9.267], [0.053, 2.797, 13.882], [1.742, 6.793, 5.527], [4.441, 8.592, 10.459], [8.683, 5.002, 6.905], [8.535, 8.186, 11.388], [4.559, 3.865, 12.165], [3.763, 9.81, 15.218], [5.403, 3.307, 6.5], [3.148, 7.397, 7.704], [1.824, 9.548, 8.028], [3.17, 6.574, 6.299], [3.683, 3.306, 8.478], [4.172, 9.455, 9.094], [5.951, 8.82, 11.041], [3.036, 3.339, 12.405], [0.441, 5.979, 11.73], [2.388, 3.98, 9.414], [2.683, 5.223, 10.518], [0.199, 6.823, 6.049], [8.494, 9.266, 6.621], [4.538, 7.1, 5.571], [6.724, 8.22, 5.05], [0.564, 2.212, 12.465], [5.045, 4.469, 10.747], [7.877, 6.436, 6.684], [0.592, 8.653, 8.615], [1.037, 4.902, 8.985], [10.077, 9.801, 9.098], [9.037, 0.431, 9.584], [1.234, 6.014, 10.271], [2.021, 2.258, 11.731], [7.638, 0.006, 8.859], [7.02, 7.639, 11.407], [5.04, 8.041, 18.004], [3.407, 5.007, 6.551], [8.854, 4.558, 8.478], [4.4, 7.029, 10.106], [5.357, 8.448, 5.988], [4.885, 5.046, 13.235], [4.016, 9.436, 6.33], [3.346, 5.195, 16.249], [8.147, 7.855, 5.839], [7.968, 3.675, 6.22], [6.979, 1.038, 6.512], [7.304, 10.127, 7.333], [6.284, 5.71, 13.702], [5.405, 5.794, 9.918], [4.777, 0.552, 14.822], [4.506, 4.257, 7.466], [0.11, 7.644, 7.451], [5.345, 5.358, 8.38], [0.537, 9.267, 12.206], [3.329, 9.028, 7.778], [9.567, 7.525, 5.071], [6.842, 2.643, 6.848], [7.971, 3.166, 10.843], [7.476, 4.575, 13.575], [3.319, 8.735, 11.619], [7.805, 3.582, 14.867], [0.14, 4.373, 13.817], [2.625, 0.778, 11.817], [6.859, 6.378, 10.395], [0.296, 5.921, 13.375], [1.694, 6.396, 14.083], [1.854, 2.66, 10.18], [10.458, 3.639, 23.948], [3.581, 9.414, 18.659], [10.302, 7.908, 19.944], [10.456, 10.329, 22.423], [5.206, 9.211, 22.136], [9.858, 8.172, 17.115], [6.904, 9.434, 17.965], [5.206, 6.489, 21.936], [5.207, 3.959, 22.126], [6.954, 3.64, 23.946], [1.85, 5.672, 18.507], [8.706, 9.214, 22.13], [5.276, 1.417, 19.865], [6.956, 5.078, 22.417], [10.458, 6.445, 23.888], [10.454, 1.196, 23.9], [7.137, 7.92, 19.422], [1.705, 9.209, 22.131], [8.576, 10.482, 18.266], [3.694, 5.318, 20.183], [1.705, 7.737, 23.52], [1.755, 8.647, 18.655], [5.259, 6.645, 19.779], [8.707, 3.964, 22.134], [5.285, 0.126, 18.264], [4.88, 8.587, 15.126], [6.284, 2.644, 17.472], [8.604, 1.314, 19.846], [5.214, 1.238, 21.939], [8.706, 6.492, 21.934], [3.453, 8.885, 23.95], [6.957, 2.675, 19.944], [6.791, 0.304, 16.221], [8.894, 2.534, 14.048], [4.724, 6.811, 16.401], [1.706, 2.49, 23.525], [8.691, 6.753, 19.908], [5.205, 7.738, 23.523], [7.331, 8.237, 16.319], [5.487, 2.564, 12.291], [10.458, 5.076, 22.417], [3.457, 6.443, 23.892], [1.71, 6.486, 21.934], [10.454, 8.887, 23.947], [3.456, 10.324, 22.422], [10.45, 9.559, 18.524], [6.955, 6.446, 23.891], [6.956, 8.888, 23.949], [8.707, 1.244, 21.939], [2.001, 1.646, 16.615], [1.708, 3.957, 22.13], [3.622, 7.866, 20.077], [3.457, 3.637, 23.947], [3.457, 5.075, 22.417], [8.705, 7.742, 23.519], [5.208, 2.492, 23.521], [3.459, 1.195, 23.891], [7.306, 4.005, 18.425], [1.702, 1.237, 21.942], [8.743, 9.425, 13.97], [3.66, 0.062, 20.255], [6.956, 10.33, 22.424], [0.079, 4.564, 18.27], [9.171, 3.082, 18.718], [6.986, 5.368, 20.194], [8.706, 2.491, 23.526], [6.981, 0.1, 20.29], [1.589, 3.27, 17.767], [6.96, 1.197, 23.899], [6.812, 0.254, 12.971], [6.511, 2.606, 14.828], [1.725, 7.031, 19.928], [3.125, 10.249, 16.657], [1.909, 6.202, 15.825], [10.411, 5.306, 20.188], [8.942, 6.831, 16.113], [6.64, 7.11, 12.927], [2.524, 9.698, 14.177], [3.915, 2.41, 16.544], [8.726, 5.737, 18.124], [10.218, 0.136, 20.278], [8.264, 4.302, 16.198], [8.896, 0.412, 11.253], [5.54, 1.731, 16.108], [3.451, 4.25, 18.284], [6.761, 9.639, 14.611], [6.189, 6.061, 15.259], [0.335, 5.645, 16.451], [0.865, 2.119, 15.074], [7.325, 2.042, 12.428], [3.957, 2.753, 19.372], [2.191, 9.736, 12.469], [9.296, 9.466, 12.333], [0.857, 0.582, 17.722], [5.325, 5.426, 18.042], [2.823, 7.608, 16.302]]}, "structure_after_r2SCAN": {"cell_angstrom": [10.5, 10.5, 29.0], "elements": "O O O O O O Si Si O Si Si O Si Si O O O Si O O O O O Si O Si O O O O O O Si O O Si Si Si O Si O O O O Si O O O Si O O Si Si Si O Si O O O Si O Si O O O Si O O O Si O O O Hf O Hf O O Hf O O O O O Hf Hf O O O O O O Hf O Hf O O O O Hf O O O O O O Hf Hf Hf Hf O O Hf O O O Hf Hf O O O Hf O O O Hf Hf Hf O Hf O O O Hf Hf O O Hf O O O O O Hf O Ge O Zr O O O O O O O Ge Zr Zr O O O Zr O Ge Ge O O O", "tags": "010010110101110000001111100001100101110110010101000011100010001111111111211221122212122212112112111122211112121122222122212122222121121112112111111111111111111111111111", "positions_angstrom": [[6.141, 8.973, 7.345], [9.943, 6.806, 14.074], [9.391, 1.949, 9.105], [10.166, 5.298, 6.299], [1.125, 7.601, 9.759], [6.963, 2.756, 8.458], [8.331, 3.204, 9.254], [0.356, 2.888, 13.888], [1.742, 6.793, 5.527], [4.616, 8.642, 10.434], [8.683, 5.002, 6.905], [8.766, 8.248, 11.251], [4.756, 3.932, 12.178], [4.153, 9.974, 15.118], [5.403, 3.307, 6.5], [3.148, 7.397, 7.704], [1.824, 9.548, 8.028], [3.17, 6.574, 6.299], [3.683, 3.306, 8.478], [4.172, 9.455, 9.094], [6.169, 8.894, 10.882], [3.211, 3.439, 12.346], [0.618, 5.997, 11.664], [2.422, 4.011, 9.375], [2.821, 5.282, 10.386], [0.199, 6.823, 6.049], [8.494, 9.266, 6.621], [4.538, 7.1, 5.571], [6.724, 8.22, 5.05], [0.813, 2.196, 12.509], [5.261, 4.561, 10.782], [7.877, 6.436, 6.684], [0.592, 8.653, 8.615], [1.075, 4.932, 8.952], [10.077, 9.801, 9.098], [9.053, 0.436, 9.567], [1.352, 6.05, 10.199], [2.216, 2.319, 11.7], [7.638, 0.006, 8.859], [7.246, 7.705, 11.211], [5.538, 8.287, 17.86], [3.407, 5.007, 6.551], [8.854, 4.558, 8.478], [4.554, 7.076, 10.121], [5.357, 8.448, 5.988], [5.147, 5.082, 13.265], [4.016, 9.436, 6.33], [3.848, 5.396, 16.066], [8.147, 7.855, 5.839], [7.968, 3.675, 6.22], [6.979, 1.038, 6.512], [7.304, 10.127, 7.333], [6.576, 5.782, 13.571], [5.551, 5.851, 9.88], [5.206, 0.714, 14.827], [4.506, 4.257, 7.466], [0.11, 7.644, 7.451], [5.345, 5.358, 8.38], [0.811, 9.364, 12.144], [3.329, 9.028, 7.778], [9.567, 7.525, 5.071], [6.842, 2.643, 6.848], [8.036, 3.239, 10.832], [7.778, 4.651, 13.452], [3.596, 8.796, 11.676], [8.146, 3.748, 14.801], [0.476, 4.458, 13.77], [2.882, 0.864, 11.679], [7.044, 6.474, 10.16], [0.621, 5.996, 13.3], [2.069, 6.488, 13.89], [1.878, 2.736, 10.189], [11.063, 3.913, 23.754], [4.119, 9.681, 18.54], [10.896, 8.142, 19.8], [11.061, 10.604, 22.228], [5.812, 9.486, 21.941], [10.308, 8.367, 17.015], [7.463, 9.712, 17.876], [5.811, 6.764, 21.742], [5.812, 4.234, 21.932], [7.56, 3.914, 23.751], [2.415, 5.91, 18.293], [9.311, 9.489, 21.936], [5.874, 1.722, 19.659], [7.561, 5.352, 22.222], [11.064, 6.72, 23.694], [11.059, 1.47, 23.705], [7.703, 8.159, 19.262], [2.31, 9.484, 21.937], [9.169, 10.722, 18.067], [4.21, 5.639, 20.001], [2.311, 8.012, 23.325], [2.327, 8.838, 18.458], [5.813, 6.91, 19.602], [9.312, 4.239, 21.94], [5.801, 0.405, 18.036], [5.287, 8.767, 14.957], [6.773, 2.789, 17.479], [9.211, 1.567, 19.648], [5.819, 1.513, 21.744], [9.311, 6.766, 21.739], [4.058, 9.16, 23.756], [7.582, 2.942, 19.858], [7.341, 0.518, 16.096], [9.21, 2.651, 14.064], [5.202, 7.039, 16.26], [2.311, 2.765, 23.33], [9.276, 7.006, 19.725], [5.811, 8.013, 23.328], [7.757, 8.407, 16.242], [5.634, 2.604, 12.327], [11.064, 5.35, 22.222], [4.062, 6.717, 23.698], [2.316, 6.761, 21.74], [11.06, 9.161, 23.752], [4.061, 10.598, 22.227], [11.014, 9.746, 18.389], [7.561, 6.72, 23.696], [7.562, 9.162, 23.754], [9.312, 1.518, 21.744], [2.483, 1.847, 16.516], [2.313, 4.232, 21.936], [4.196, 8.162, 19.96], [4.063, 3.911, 23.753], [4.062, 5.35, 22.223], [9.311, 8.016, 23.324], [5.813, 2.766, 23.326], [4.064, 1.469, 23.697], [7.844, 4.242, 18.302], [2.308, 1.512, 21.747], [9.052, 9.456, 13.858], [4.261, 0.374, 20.081], [7.562, 10.604, 22.229], [0.644, 4.796, 18.105], [9.729, 3.316, 18.52], [7.562, 5.631, 20.012], [9.312, 2.766, 23.331], [7.557, 0.344, 20.033], [2.133, 3.485, 17.654], [7.566, 1.471, 23.705], [7.083, 0.36, 12.907], [6.838, 2.79, 14.79], [2.345, 7.247, 19.743], [3.57, 10.428, 16.566], [2.397, 6.372, 15.624], [10.992, 5.553, 20.003], [9.365, 7.035, 16.019], [6.866, 7.109, 12.689], [2.879, 9.964, 14.111], [4.397, 2.628, 16.523], [9.268, 5.947, 17.965], [10.788, 0.366, 20.105], [8.588, 4.528, 16.101], [9.077, 0.455, 11.221], [5.99, 1.86, 16.125], [3.987, 4.464, 18.117], [7.144, 9.79, 14.562], [6.608, 6.26, 15.095], [0.828, 5.836, 16.288], [1.212, 2.28, 15.083], [7.498, 2.18, 12.471], [4.543, 3.085, 19.323], [2.46, 9.856, 12.421], [9.559, 9.508, 12.216], [1.44, 0.824, 17.713], [5.857, 5.661, 17.878], [3.287, 7.809, 16.046]]}, "run_times": ["melt and quench of 2 cells with the learned potential PET-MAD, 64 runs (168 atoms): 2,109 to 6,136 s each on 4 vCPUs (AMD EPYC, Intel Xeon).", "r²SCAN relaxation, 128 runs (168 atoms): 109 to 1,569 s each on 16 vCPUs (AMD EPYC, Intel Xeon).", "HSE06 single point, 4 runs (168 atoms): 424 to 1,477 s each on 16 vCPUs (AMD EPYC, Intel Xeon)."]}